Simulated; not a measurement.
{"material": "amorphous In₇₈Ga₁₇Sn₅ oxide", "nominal_atomic_percent": {"Ga": 6.73, "In": 30.89, "O": 60.4, "Sn": 1.98}, "how_its_cells_were_made": "The learned potential PET-MAD-S 1.6 cooled 6 melts of about 101 atoms (starting temperature 2900 to 3700 K) at 64 to 250 K/ps, with its pressure corrected to DFT's, to 45% of their starting temperature, and then to 300 K in a few ps. VASP, in r²SCAN+rVV10 without spin, then relaxed each glass's atoms and volume at 0 K. Springs kept the hot anions from pairing. So fast a quench leaves more disorder than a real glass has, and the composition may really crystallise or unmix.", "cell": "Number 2 of 6. One cell's values scatter about the glass's.", "atoms_in_the_cell": {"Ga": 7, "In": 31, "O": 61, "Sn": 2}, "structure": {"method": "A learned potential's quench, last relaxed in r²SCAN+rVV10 by our DFT code.", "cubic_cell_side_angstrom": 10.906, "positions_angstrom": {"Ga": [[1.26, 0.02, 2.76], [0.03, 2.62, 2.66], [8.21, 3.2, 4.59], [1.89, 0.41, 7.66], [5.31, 3.53, 5.33], [8.23, 3.95, 1.55], [5.85, 9.7, 2.14]], "In": [[6.18, 1.28, 10.39], [6.72, 0.21, 4.96], [4.74, 1.24, 7.53], [1.53, 7.81, 8.3], [2.33, 3.22, 5.67], [10.26, 4.64, 7.5], [8.77, 8.28, 2.81], [0.28, 5.48, 0.53], [8.48, 0.63, 2.26], [4.13, 1.82, 2.53], [3.76, 9.71, 4.67], [3.14, 8.01, 1.42], [2.81, 4.93, 2.79], [5.2, 4.48, 0.47], [3.58, 6.27, 5.67], [7.66, 6.23, 5.99], [0.36, 9.26, 0.2], [2.07, 4.54, 8.89], [4.83, 5.8, 8.3], [6.23, 8.86, 7.55], [9.24, 7.04, 9.51], [8.36, 9.88, 10.48], [2.41, 1.89, 0.01], [5.9, 7.6, 10.7], [3.74, 9.79, 9.58], [10.23, 1.97, 10.19], [0.7, 8.55, 4.88], [10.73, 5.35, 4.03], [8.03, 1.62, 7.63], [7.71, 4.14, 9.49], [9.55, 9.41, 7.13]], "O": [[9.34, 3.05, 8.59], [4.13, 4.26, 6.57], [10.07, 9.06, 9.21], [2.67, 8.01, 5.03], [5.58, 6.73, 6.57], [7.49, 8.3, 9.57], [1.12, 3.58, 7.35], [2.78, 6.26, 7.71], [6.98, 8.02, 1.59], [0.36, 5.94, 9.13], [0.68, 4.31, 2.32], [4.35, 1.23, 0.51], [0.13, 7.89, 6.79], [4.81, 7.97, 8.92], [4.9, 0.08, 3.35], [9.97, 9.93, 5.09], [7.55, 6.98, 4.02], [6.28, 5.62, 9.87], [1.7, 10.55, 4.52], [6.0, 1.9, 6.02], [0.62, 2.6, 4.57], [8.02, 8.04, 6.89], [6.92, 10.84, 0.93], [2.95, 1.32, 6.42], [9.23, 3.9, 3.21], [1.96, 6.35, 1.51], [9.52, 2.3, 1.27], [6.37, 2.54, 8.61], [0.1, 0.47, 7.23], [3.62, 3.59, 1.46], [7.77, 10.65, 6.88], [9.48, 9.82, 1.36], [2.15, 8.46, 10.27], [4.52, 5.65, 3.89], [2.54, 9.6, 7.77], [6.94, 4.33, 5.27], [9.51, 5.1, 5.66], [4.64, 9.27, 0.57], [4.74, 8.4, 3.11], [3.95, 4.36, 9.6], [6.93, 3.09, 0.34], [0.72, 0.48, 10.63], [9.12, 4.83, 0.15], [6.7, 4.93, 2.06], [3.93, 3.0, 4.19], [7.38, 1.83, 3.59], [10.46, 0.79, 3.17], [8.49, 5.62, 8.16], [10.49, 7.36, 3.57], [5.56, 10.71, 8.87], [1.58, 9.36, 1.96], [4.7, 6.47, 1.16], [9.06, 2.06, 5.8], [1.9, 1.62, 2.15], [7.46, 9.93, 3.39], [5.2, 10.07, 6.1], [8.43, 0.85, 9.67], [1.87, 5.17, 4.72], [1.02, 3.42, 10.43], [10.18, 7.36, 0.47], [3.02, 1.03, 9.05]], "Sn": [[10.68, 0.91, 5.28], [5.95, 6.63, 2.88]]}}, "density": {"method": "The volume that VASP's r²SCAN+rVV10 gave after the learned potential's quench.", "known_error": "It was 4% from the measured density (root mean square) in 45 oxide glasses and dense films.", "g_per_cm3": 6.73}, "thermal_conductivity": {"method": "Calculated by the harmonic theory of Allen and Feldman, in r²SCAN+rVV10 without spin, by our plane-wave PAW DFT code. That relaxed the cell's atoms again at its volume, to 0.003 eV/Å, and found its force constants by perturbation theory, at 500 eV and Γ. They were interpolated to 4×4×4 wavevectors, with the long-ranged forces of the Born charges. A mode's diffusivity sums its couplings to the others by the heat flux, and we gave that sum's delta function a Gaussian's standard deviation of 1 meV, which is four spacings of the lower half of the modes. The modes have Bose–Einstein statistics, and the structure is frozen at every temperature. Anharmonicity, the long free paths of sound waves, any electrons' heat and a film's interfaces are left out.", "known_error": "It usually reads low, and it failed its check on films. For about 55 bulk oxide glasses at room temperature, it gave a median 0.8 of the measured value, and 0.65 to 1.1 for eight in ten. About a quarter of those were measured as diffusivities, which we multiplied by our own heat capacities. For 19 oxide and nitride films the median was 0.8 too, but that range was 0.5 to 1.6, and it predicted the changes between one laboratory's films no better than assuming none. In–Zn and In–Ga–Zn oxides read 0.45 to 0.75, and no oxide of Hf or Zr could be checked. Other temperatures are nearly unchecked, and the cold values can be much lower still, as Si₃N₄'s was at 100 K.", "at_300_k_w_per_m_k": 0.806, "along_x_y_and_z_at_300_k_w_per_m_k": [0.839, 0.799, 0.781], "by_temperature_w_per_m_k": {"100 K": 0.439, "150 K": 0.585, "200 K": 0.688, "250 K": 0.758, "300 K": 0.806, "400 K": 0.864, "500 K": 0.895, "600 K": 0.913}}, "dielectric_response": {"method": "Perturbation theory in r²SCAN+rVV10 by our DFT code, on a shifted 2×2×2 mesh, with the ions' part from the harmonic modes at Γ. One soft mode can dominate that part in a cell.", "known_error": "These weren't themselves checked against measurements. In 356 oxide cells both constants were a median 2% above those of a method in VASP, whose static constant erred by about 25% against measured oxides. That one was 1.6 to 1.8 times too high for five of nine films with much La or Zr, and only 0.4 to 0.6 of the four highest measured constants, those of Nb₂O₅, SrTa₂O₆, LaLuO₃ and a bismuth borate.", "electronic_dielectric_constant": 4.38, "static_dielectric_constant": 15.9, "mean_born_charges_e": {"Ga": 3.01, "In": 3.27, "O": -2.14, "Sn": 4.01}}, "notes_on_the_results": {"remarks": ["2 of the 6 melts showed Bragg peaks at first, and ended amorphous only when cooled again, faster."]}, "run_times": ["r²SCAN+rVV10 relaxation, perturbation theory with a field and Allen–Feldman sums in our DFT code (101 atoms): 766 s on 16 vCPUs (AMD EPYC)."]}